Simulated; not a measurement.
{"formula": "C11H17NO3S", "space_group": "P-1", "property": "relaxed structure and formation energy", "method": {"name": "r²SCAN+rVV10", "program": "dft", "known_error": "On molecular and organic crystals with hydrogen in our tests, none with a Hubbard U, it put 14 formation energies 0.1 eV per atom below their measured enthalpies, and made volumes 5% too small, on average. Its competing phases and elements may have used any of our builds. Put on one zero, their energies agreed within 0.13 meV per atom in nine of ten, but about one magnetic run in fifty ended in another state."}, "notes": ["The hull is built from a list of measured and predicted phases of these elements, in the same method. Most of those were relaxed by a learned potential and then loosely by DFT, which in a few left the potential's cell as it was.", "The formation energy leaves out zero-point energy, which matters with so much hydrogen, and in our tests those of compounds rich in N–H bonds lay 0.06 to 0.19 eV per atom below their measured enthalpies.", "The cohesive energy is relative to free atoms, and not to free molecules.", "An organic compound can lie far above the hull and still keep, since its bonds change only over high barriers.", "The groups are judged by their atoms' distances, and leave out bonds to metals.", "A label such as C1 counts that element's sites, in the structure's order.", "The formation energy is relative to graphite, H₂ molecules, O₂ molecules, N₂ molecules and orthorhombic S₈.", "Our list of phases has no other structure of this formula, so none was compared.", "In a crystal of molecules, the gap in r²SCAN+rVV10 was typically 35 to 45% narrower than by G₀W₀ in our tests."], "caution": "Some of these results are doubtful; see the notes after them.", "values": {"formation_energy_eV_per_atom": -0.262, "energy_above_hull_meV_per_atom": 161, "cohesive_energy_eV_per_atom": 4.53, "band_gap_eV": 4.2, "gap_is_direct": false, "least_direct_gap_eV": 4.23, "density_g_per_cm3": 1.42, "volume_Å3_per_atom": 8.65, "magnetic_order": "none", "covalent_groups_of_non_metals_per_formula_unit": {"C11H17NO3S": 1}, "dimensions_of_bonding": 0, "is_polar": false, "nearest_neighbours_Å": {"H–O": 0.97, "H–N": 1.03, "C–H": 1.08, "C–C": 1.39, "O–S": 1.44}, "neighbours": {"C1, C4, C6 and C10": "1 H at 1.08 to 1.09 Å and 2 C at 1.39 to 1.40 Å (C–C–C 119 to 122°)", "C2": "2 C at 1.39 Å (121° apart) and 1 S at 1.77 Å", "C3": "2 H at 1.09 and 1.10 Å (107° apart) and 2 C at 1.52 and 1.53 Å (C–C–C 114°)", "C5": "1 H at 1.10 Å, 1 N at 1.48 Å and 2 C at 1.52 and 1.53 Å", "C7": "3 C (1 at 1.39, 1 at 1.40 and 1 at 1.50 Å)", "C8 and C11": "3 H at 1.09 to 1.10 Å and 1 C at 1.50 to 1.52 Å", "C9": "2 H at 1.10 Å (109° apart), 1 O at 1.42 Å and 1 C at 1.52 Å (O–C–C 109°)", "H1": "1 N at 1.03 Å, facing 1 O at 1.78 Å (N–H···O 175°)", "H2, H3, H4, H5, H6, H7, H8, H9, H10, H11, H13, H14, H15, H16 and H17": "1 C at 1.08 to 1.10 Å", "H12": "1 O at 0.97 Å, facing 1 O at 1.76 Å (O–H···O 168°)", "O1 and O3": "1 S at 1.44 to 1.45 Å", "O2": "1 H at 0.97 Å and 1 C at 1.42 Å", "N": "1 H at 1.03 Å, 1 C at 1.48 Å and 1 S at 1.60 Å (C–N–S 122°)", "S": "2 O at 1.44 and 1.45 Å (119° apart), 1 N at 1.60 Å and 1 C at 1.77 Å"}, "lowest_mixture_of_other_formulas": [{"formula": "C", "share_of_atoms": 0.28}, {"formula": "H2O", "space_group": "R-3", "share_of_atoms": 0.273, "formation_energy_eV_per_atom": -1.067, "structure_is_from": "the Materials Project"}, {"formula": "CH4", "space_group": "I-43m", "share_of_atoms": 0.265, "formation_energy_eV_per_atom": -0.258, "structure_is_from": "the Materials Project"}, {"formula": "(NH4)2S", "space_group": "Fm-3m", "share_of_atoms": 0.125, "formation_energy_eV_per_atom": -0.377, "structure_is_from": "OQMD"}, {"formula": "(NH4)2S5", "space_group": "P2_1/c", "share_of_atoms": 0.057, "formation_energy_eV_per_atom": -0.3, "structure_is_from": "the Materials Project"}], "energy_above_that_mixture_meV_per_atom": 161}, "structure": {"cell": {"a": 6.164, "b": 6.72, "c": 14.316, "alpha": 97.74, "beta": 99.24, "gamma": 98.76}, "sites": [["C", "2i", -0.0178, 0.2529, 0.4677], ["C", "2i", 0.0246, 0.9588, 0.6823], ["C", "2i", 0.1141, 0.3554, 0.1016], ["C", "2i", 0.1324, 0.8449, 0.6223], ["C", "2i", 0.1069, 0.7631, 0.8843], ["C", "2i", 0.1994, 0.0284, 0.3458], ["C", "2i", 0.2068, 0.2446, 0.4974], ["C", "2i", 0.3003, 0.3864, 0.1888], ["C", "2i", 0.2992, 0.7567, 0.9641], ["C", "2i", 0.3127, 0.132, 0.4347], ["C", "2i", 0.3345, 0.354, 0.5931], ["H", "2i", -0.0395, 0.0359, 0.9046], ["H", "2i", 0.104, 0.6633, 0.4843], ["H", "2i", 0.0827, 0.5038, 0.0856], ["H", "2i", 0.1641, 0.2767, 0.0386], ["H", "2i", 0.1477, 0.6921, 0.8172], ["H", "2i", 0.2481, 0.4599, 0.2524], ["H", "2i", 0.2833, 0.9398, 0.2985], ["H", "2i", 0.3056, 0.8358, 0.6464], ["H", "2i", 0.2242, 0.4012, 0.6409], ["H", "2i", 0.3479, 0.2422, 0.2041], ["H", "2i", 0.3161, 0.5967, 0.965], ["H", "2i", 0.3831, 0.8632, 0.1031], ["H", "2i", 0.4497, 0.4843, 0.1779], ["H", "2i", 0.455, 0.84, 0.9504], ["H", "2i", 0.4871, 0.1238, 0.4574], ["H", "2i", 0.4384, 0.2581, 0.6286], ["H", "2i", 0.4477, 0.4908, 0.5852], ["O", "2i", 0.1211, 0.2922, 0.8085], ["O", "2i", 0.2515, 0.8457, 0.0529], ["O", "2i", 0.4034, 0.0659, 0.7949], ["N", "2i", 0.0856, 0.9765, 0.8769], ["S", "2i", 0.1731, 0.0899, 0.795]], "relaxed_in": "r²SCAN+rVV10", "before_relaxation": {"source": "a measured one from the Crystallography Open Database", "space_group": "P-1", "cell": {"a": 6.466, "b": 7.015, "c": 14.248, "alpha": 101.72, "beta": 97.96, "gamma": 99.02}, "sites": [["C", "2i", 0.0207, 0.2559, 0.476], ["C", "2i", 0.0296, 0.9503, 0.6841], ["C", "2i", 0.0975, 0.3617, 0.1042], ["C", "2i", 0.1084, 0.8313, 0.6137], ["C", "2i", 0.1143, 0.7541, 0.884], ["C", "2i", 0.1768, 0.0181, 0.334], ["C", "2i", 0.2275, 0.2311, 0.4947], ["C", "2i", 0.2701, 0.4051, 0.1937], ["C", "2i", 0.2932, 0.7589, 0.9665], ["C", "2i", 0.303, 0.1114, 0.4231], ["C", "2i", 0.3688, 0.3344, 0.5913], ["H", "2i", 0.0297, 0.0235, 0.9178], ["H", "2i", 0.0341, 0.6675, 0.4757], ["H", "2i", 0.0745, 0.4863, 0.089], ["H", "2i", 0.1466, 0.2867, 0.0494], ["H", "2i", 0.1513, 0.6875, 0.8229], ["H", "2i", 0.2195, 0.4718, 0.2493], ["H", "2i", 0.2296, 0.9355, 0.2872], ["H", "2i", 0.2468, 0.8097, 0.626], ["H", "2i", 0.2822, 0.376, 0.6383], ["H", "2i", 0.3059, 0.2829, 0.2048], ["H", "2i", 0.3085, 0.6247, 0.9694], ["H", "2i", 0.3525, 0.892, 0.0972], ["H", "2i", 0.394, 0.4881, 0.1836], ["H", "2i", 0.4264, 0.8281, 0.9553], ["H", "2i", 0.4427, 0.093, 0.4351], ["H", "2i", 0.4511, 0.2445, 0.6136], ["H", "2i", 0.4626, 0.4481, 0.5834], ["O", "2i", 0.1676, 0.2655, 0.8224], ["O", "2i", 0.2442, 0.8579, 0.0557], ["O", "2i", 0.397, 0.0165, 0.7921], ["N", "2i", 0.0949, 0.958, 0.8774], ["S", "2i", 0.1895, 0.0626, 0.7987]]}}, "measured": ["Measured at an unlisted temperature: a = 6.466 Å, b = 7.015 Å, c = 14.248 Å, α = 101.72°, β = 97.96° and γ = 99.02° (Acta Crystallographica E, 2006; COD 2210784). The relaxed volume is 7.2% smaller. In the measured cell, the relaxed fractional coordinates put the farthest atom 0.49 Å from its measured place."], "notes_on_the_results": {"notes": ["DFT reaches this structure both by itself and after a learned potential has taken the relaxation's first steps. No distortion of lower symmetry was looked for, except any that an order of spins or orbitals brings, so the crystal may be unstable against one.", "The crystal's relaxation moved far from the starting structure.", "Its volume ends 7% smaller than in the measured structure from which it began. The calculation leaves out thermal and zero-point expansion.", "The strongest bonds, judged by their lengths, form separate C₁₁H₁₇O₃NS groups, and the shortest contact between those is H–O at 1.76 Å. Between atoms other than H it is O–O at 2.72 Å.", "No moments survive from a start with parallel spins.", "The band gap is indirect, from a point near k = (0.32, −0.46, 0.4) to a point near k = (−0.34, 0.09, 0.38). The least direct gap lies at a point near k = (−0.38, 0.12, 0.2). Here k is in the reciprocal axes of the conventional cell."]}, "run_times": {"relaxation_and_ground_state": ["The learned potential PET-MAD, first guess at the structure, which DFT may not use (66 atoms): 1.8 min on 4 vCPUs (AMD EPYC).", "r²SCAN+rVV10 single point, 2 runs (66 atoms, 18 k-points, spin-polarised): 13 to 14 s each on 16 vCPUs (AMD EPYC).", "r²SCAN+rVV10 relaxation, 4 runs (66 atoms): from 19 s (12 k-points, 10 steps) to 34 s (12 k-points, 15 steps) on 16 vCPUs, summing to 1.9 min.", "r²SCAN+rVV10 single point with band energies, 3 runs (66 atoms, 24 k-points): from 12 s (bands at 15 k-points) to 27 s (bands at 80 k-points) on 16 vCPUs (AMD EPYC), summing to 63 s.", "Together these used 61 vCPU-minutes."]}}